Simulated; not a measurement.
{"material": "amorphous Al₀.₈Ga₀.₂O₁.₅ on 4H-SiC", "family": "amorphous insulators on GaN and silicon carbide", "design": {"channel": "4H-SiC", "host": "Al", "guest": "Ga", "share": 0.2, "nitrogen": 0}, "what": "one periodic stack of amorphous Al₀.₈Ga₀.₂O₁.₅ and 4H-SiC(0001), with two interfaces", "formula": "Al37Ga9C120H24O81Si120", "method": "Quenched from the melt with the learned potential PET-MAD, and partly relaxed in r²SCAN with the channel's inner planes held. The barriers use this stack's line-up, HSE06 edges for the channel, and dielectric-dependent PBE0 edges for the vibrating glass. The channel is two mirrored halves, whose backs are capped with hydrogen and face each other across a gap.", "check_against_measurements": {"summary": "Barriers for holes were compared with 18 photoemission values from three groups, mostly of simple oxides on GaN. A change of insulator within one group's values was 0.63 eV off, against 1.03 eV for predicting no change, but among the metal oxides alone it was hardly better than predicting no change. Barriers for electrons failed the same check (1.6 eV off, no better than no change), and oxynitrides, the interface's own dipole and the other properties are unchecked.", "properties": {"barrier for holes": {"bar": "missed, with an error in a change of 0.63 eV, where 0.5 was allowed and predicting no change gives 1.03", "least_change_taken_as_resolved": "0.65 eV"}}, "failed": {"barrier for electrons": "an error in a change of 1.63 eV, against a bar of 0.50 and 1.60 for predicting no change"}}, "known_limit": "Against 12 measured cases on GaN and SiC, ten of this method's conduction edges were within about 0.8 eV, as often high as low. MgO's was about 3 eV too low, and that of an oxide of Al and Ti 1.5 eV too high. So a change in the barrier for electrons between insulators was no better than predicting none.", "caveats": ["By our own rule, a cell is partly crystallised if its cations' strongest Bragg peak is over half a perfect crystal's. Glassy ones have 0.15 to 0.4 of it, and some lie between.", "The hybrid's gaps of these glasses can miss those of real films by about 2 eV either way. Silica's is 9.9 eV against a measured 8.9 (Afanas'ev and Stesmans, 2000), and MgO's barriers on GaN are 2.3 eV for holes and 0.1 for electrons, against a measured 1.2 and 2.8 (Supardan and colleagues, 2019)."], "against_photoemission": "This very pair wasn't compared. In the check's Al₂O₃ on 4H-SiC, the insulator's conduction edge over the channel's valence edge is 0.82 eV below one group's measured value, and the barrier for holes is 0.71 eV above one group's measured value. This design may miss by another amount.", "quench_ps": 13.8, "partly_crystallised": false, "strongest_bragg_peak_of_the_cations": 0.183, "barriers_ev": {"electrons": 0.507, "holes": 2.957}, "r2scan_gap_at_one_k_point_ev": 2.307, "largest_force_left_ev_angstrom": 0.091, "structure_from_learned_potential": {"lattice_angstrom": [[9.228, 5.328, 0.0], [-9.228, 5.328, 0.0], [0.0, 0.0, 44.936]], "sites_fractional": [["Si", 0.0009, 0.5001, 0.6092], ["Si", 0.1611, 0.8336, 0.6113], ["Si", 0.9963, 0.0003, 0.6094], ["Si", 0.1658, 0.3352, 0.6095], ["Si", 0.3349, 0.6731, 0.6106], ["Si", 0.3299, 0.1679, 0.6106], ["Si", 0.499, 0.5003, 0.6105], ["Si", 0.6642, 0.8311, 0.6103], ["Si", 0.5066, 0.0038, 0.6092], ["Si", 0.6675, 0.3297, 0.6115], ["Si", 0.8292, 0.6638, 0.6133], ["Si", 0.8366, 0.17, 0.6076], ["C", 0.1667, 0.671, 0.5964], ["C", 0.333, 0.0007, 0.5983], ["C", 0.165, 0.1665, 0.5955], ["C", 0.3331, 0.5035, 0.5964], ["C", 0.501, 0.8358, 0.5952], ["C", 0.4993, 0.3317, 0.597], ["C", 0.6666, 0.6656, 0.5969], ["C", 0.8314, 0.9991, 0.5957], ["C", 0.6687, 0.1679, 0.5947], ["C", 0.8316, 0.5, 0.5971], ["C", 0.9956, 0.8319, 0.597], ["C", 0.0019, 0.3353, 0.5947], ["Si", 0.1668, 0.6679, 0.5542], ["Si", 0.333, 1.0, 0.5545], ["Si", 0.1666, 0.1667, 0.5537], ["Si", 0.3334, 0.5009, 0.5542], ["Si", 0.5002, 0.8336, 0.5537], ["Si", 0.4998, 0.3329, 0.5545], ["Si", 0.6669, 0.6663, 0.5545], ["Si", 0.8327, 0.9994, 0.5537], ["Si", 0.6669, 0.167, 0.5534], ["Si", 0.8325, 0.5003, 0.5547], ["Si", 0.9986, 0.8322, 0.5544], ["Si", 0.0006, 0.3339, 0.5533], ["C", 0.1667, 0.5, 0.5399], ["C", 0.3333, 0.8333, 0.5399], ["C", 0.1667, 1.0, 0.5399], ["C", 0.3333, 0.3333, 0.5399], ["C", 0.5, 0.6667, 0.5399], ["C", 0.5, 0.1667, 0.5399], ["C", 0.6667, 0.5, 0.5399], ["C", 0.8333, 0.8333, 0.5399], ["C", 0.6667, 1.0, 0.5399], ["C", 0.8333, 0.3333, 0.5399], ["C", 0.0, 0.6667, 0.5399], ["C", 0.0, 0.1667, 0.5399], ["Si", 0.1667, 0.5, 0.4978], ["Si", 0.3333, 0.8333, 0.4978], ["Si", 0.1667, 1.0, 0.4978], ["Si", 0.3333, 0.3333, 0.4978], ["Si", 0.5, 0.6667, 0.4978], ["Si", 0.5, 0.1667, 0.4978], ["Si", 0.6667, 0.5, 0.4978], ["Si", 0.8333, 0.8333, 0.4978], ["Si", 0.6667, 1.0, 0.4978], ["Si", 0.8333, 0.3333, 0.4978], ["Si", 0.0, 0.6667, 0.4978], ["Si", 0.0, 0.1667, 0.4978], ["C", 0.1667, 0.6667, 0.4837], ["C", 0.3333, 0.0, 0.4837], ["C", 0.1667, 0.1667, 0.4837], ["C", 0.3333, 0.5, 0.4837], ["C", 0.5, 0.8333, 0.4837], ["C", 0.5, 0.3333, 0.4837], ["C", 0.6667, 0.6667, 0.4837], ["C", 0.8333, 0.0, 0.4837], ["C", 0.6667, 0.1667, 0.4837], ["C", 0.8333, 0.5, 0.4837], ["C", 0.0, 0.8333, 0.4837], ["C", 0.0, 0.3333, 0.4837], ["Si", 0.1667, 0.6667, 0.4417], ["Si", 0.3333, 0.0, 0.4417], ["Si", 0.1667, 0.1667, 0.4417], ["Si", 0.3333, 0.5, 0.4417], ["Si", 0.5, 0.8333, 0.4417], ["Si", 0.5, 0.3333, 0.4417], ["Si", 0.6667, 0.6667, 0.4417], ["Si", 0.8333, 0.0, 0.4417], ["Si", 0.6667, 0.1667, 0.4417], ["Si", 0.8333, 0.5, 0.4417], ["Si", 0.0, 0.8333, 0.4417], ["Si", 0.0, 0.3333, 0.4417], ["C", 1.0, 0.5, 0.4279], ["C", 0.1667, 0.8333, 0.4279], ["C", 0.0, 0.0, 0.4279], ["C", 0.1667, 0.3333, 0.4279], ["C", 0.3333, 0.6667, 0.4279], ["C", 0.3333, 0.1667, 0.4279], ["C", 0.5, 0.5, 0.4279], ["C", 0.6667, 0.8333, 0.4279], ["C", 0.5, 1.0, 0.4279], ["C", 0.6667, 0.3333, 0.4279], ["C", 0.8333, 0.6667, 0.4279], ["C", 0.8333, 0.1667, 0.4279], ["Si", 1.0, 0.5, 0.3857], ["Si", 0.1667, 0.8333, 0.3857], ["Si", 0.0, 0.0, 0.3857], ["Si", 0.1667, 0.3333, 0.3857], ["Si", 0.3333, 0.6667, 0.3857], ["Si", 0.3333, 0.1667, 0.3857], ["Si", 0.5, 0.5, 0.3857], ["Si", 0.6667, 0.8333, 0.3857], ["Si", 0.5, 1.0, 0.3857], ["Si", 0.6667, 0.3333, 0.3857], ["Si", 0.8333, 0.6667, 0.3857], ["Si", 0.8333, 0.1667, 0.3857], ["C", 0.1667, 0.6667, 0.3717], ["C", 0.3333, 0.0, 0.3717], ["C", 0.1667, 0.1667, 0.3717], ["C", 0.3333, 0.5, 0.3717], ["C", 0.5, 0.8333, 0.3717], ["C", 0.5, 0.3333, 0.3717], ["C", 0.6667, 0.6667, 0.3717], ["C", 0.8333, 0.0, 0.3717], ["C", 0.6667, 0.1667, 0.3717], ["C", 0.8333, 0.5, 0.3717], ["C", 0.0, 0.8333, 0.3717], ["C", 0.0, 0.3333, 0.3717], ["H", 0.1667, 0.6667, 0.3479], ["H", 0.3333, 0.0, 0.3479], ["H", 0.1667, 0.1667, 0.3479], ["H", 0.3333, 0.5, 0.3479], ["H", 0.5, 0.8333, 0.3479], ["H", 0.5, 0.3333, 0.3479], ["H", 0.6667, 0.6667, 0.3479], ["H", 0.8333, 0.0, 0.3479], ["H", 0.6667, 0.1667, 0.3479], ["H", 0.8333, 0.5, 0.3479], ["H", 0.0, 0.8333, 0.3479], ["H", 0.0, 0.3333, 0.3479], ["Si", 0.9968, 0.5092, 0.0015], ["Si", 0.1673, 0.839, 0.9997], ["Si", 0.008, 0.0117, 0.9972], ["Si", 0.1634, 0.3406, 0.0015], ["Si", 0.3283, 0.668, 0.0015], ["Si", 0.3347, 0.1739, 0.0002], ["Si", 0.4945, 0.5034, 0.0017], ["Si", 0.6633, 0.834, 0.9986], ["Si", 0.5038, 0.0062, 0.9989], ["Si", 0.664, 0.3388, 0.002], ["Si", 0.8341, 0.6727, 0.0009], ["Si", 0.833, 0.1768, 0.9989], ["C", 0.1651, 0.6722, 0.0147], ["C", 0.3364, 0.0061, 0.0129], ["C", 0.1684, 0.1744, 0.014], ["C", 0.3302, 0.5042, 0.0154], ["C", 0.4987, 0.8373, 0.0132], ["C", 0.4985, 0.3385, 0.015], ["C", 0.6649, 0.6707, 0.0139], ["C", 0.8338, 0.0056, 0.0106], ["C", 0.6664, 0.1711, 0.0139], ["C", 0.8305, 0.5047, 0.0152], ["C", 0.0017, 0.842, 0.0133], ["C", 0.9968, 0.3391, 0.0144], ["Si", 0.1663, 0.6676, 0.0564], ["Si", 0.3341, 0.001, 0.0556], ["Si", 0.1668, 0.1676, 0.0559], ["Si", 0.3327, 0.5005, 0.0568], ["Si", 0.4999, 0.8343, 0.0558], ["Si", 0.4995, 0.334, 0.0566], ["Si", 0.6665, 0.6676, 0.056], ["Si", 0.8337, 0.0009, 0.0547], ["Si", 0.6666, 0.1669, 0.0561], ["Si", 0.8329, 0.5008, 0.0567], ["Si", 0.0006, 0.8355, 0.0555], ["Si", 0.9991, 0.3339, 0.0563], ["C", 0.1667, 0.5, 0.0699], ["C", 0.3333, 0.8333, 0.0699], ["C", 0.1667, 1.0, 0.0699], ["C", 0.3333, 0.3333, 0.0699], ["C", 0.5, 0.6667, 0.0699], ["C", 0.5, 0.1667, 0.0699], ["C", 0.6667, 0.5, 0.0699], ["C", 0.8333, 0.8333, 0.0699], ["C", 0.6667, 1.0, 0.0699], ["C", 0.8333, 0.3333, 0.0699], ["C", 0.0, 0.6667, 0.0699], ["C", 0.0, 0.1667, 0.0699], ["Si", 0.1667, 0.5, 0.1121], ["Si", 0.3333, 0.8333, 0.1121], ["Si", 0.1667, 1.0, 0.1121], ["Si", 0.3333, 0.3333, 0.1121], ["Si", 0.5, 0.6667, 0.1121], ["Si", 0.5, 0.1667, 0.1121], ["Si", 0.6667, 0.5, 0.1121], ["Si", 0.8333, 0.8333, 0.1121], ["Si", 0.6667, 1.0, 0.1121], ["Si", 0.8333, 0.3333, 0.1121], ["Si", 0.0, 0.6667, 0.1121], ["Si", 0.0, 0.1667, 0.1121], ["C", 0.1667, 0.6667, 0.1261], ["C", 0.3333, 0.0, 0.1261], ["C", 0.1667, 0.1667, 0.1261], ["C", 0.3333, 0.5, 0.1261], ["C", 0.5, 0.8333, 0.1261], ["C", 0.5, 0.3333, 0.1261], ["C", 0.6667, 0.6667, 0.1261], ["C", 0.8333, 0.0, 0.1261], ["C", 0.6667, 0.1667, 0.1261], ["C", 0.8333, 0.5, 0.1261], ["C", 0.0, 0.8333, 0.1261], ["C", 0.0, 0.3333, 0.1261], ["Si", 0.1667, 0.6667, 0.1681], ["Si", 0.3333, 0.0, 0.1681], ["Si", 0.1667, 0.1667, 0.1681], ["Si", 0.3333, 0.5, 0.1681], ["Si", 0.5, 0.8333, 0.1681], ["Si", 0.5, 0.3333, 0.1681], ["Si", 0.6667, 0.6667, 0.1681], ["Si", 0.8333, 0.0, 0.1681], ["Si", 0.6667, 0.1667, 0.1681], ["Si", 0.8333, 0.5, 0.1681], ["Si", 0.0, 0.8333, 0.1681], ["Si", 0.0, 0.3333, 0.1681], ["C", 1.0, 0.5, 0.182], ["C", 0.1667, 0.8333, 0.182], ["C", 0.0, 0.0, 0.182], ["C", 0.1667, 0.3333, 0.182], ["C", 0.3333, 0.6667, 0.182], ["C", 0.3333, 0.1667, 0.182], ["C", 0.5, 0.5, 0.182], ["C", 0.6667, 0.8333, 0.182], ["C", 0.5, 1.0, 0.182], ["C", 0.6667, 0.3333, 0.182], ["C", 0.8333, 0.6667, 0.182], ["C", 0.8333, 0.1667, 0.182], ["Si", 1.0, 0.5, 0.2241], ["Si", 0.1667, 0.8333, 0.2241], ["Si", 0.0, 0.0, 0.2241], ["Si", 0.1667, 0.3333, 0.2241], ["Si", 0.3333, 0.6667, 0.2241], ["Si", 0.3333, 0.1667, 0.2241], ["Si", 0.5, 0.5, 0.2241], ["Si", 0.6667, 0.8333, 0.2241], ["Si", 0.5, 1.0, 0.2241], ["Si", 0.6667, 0.3333, 0.2241], ["Si", 0.8333, 0.6667, 0.2241], ["Si", 0.8333, 0.1667, 0.2241], ["C", 0.1667, 0.6667, 0.2382], ["C", 0.3333, 0.0, 0.2382], ["C", 0.1667, 0.1667, 0.2382], ["C", 0.3333, 0.5, 0.2382], ["C", 0.5, 0.8333, 0.2382], ["C", 0.5, 0.3333, 0.2382], ["C", 0.6667, 0.6667, 0.2382], ["C", 0.8333, 0.0, 0.2382], ["C", 0.6667, 0.1667, 0.2382], ["C", 0.8333, 0.5, 0.2382], ["C", 0.0, 0.8333, 0.2382], ["C", 0.0, 0.3333, 0.2382], ["H", 0.1667, 0.6667, 0.262], ["H", 0.3333, 0.0, 0.262], ["H", 0.1667, 0.1667, 0.262], ["H", 0.3333, 0.5, 0.262], ["H", 0.5, 0.8333, 0.262], ["H", 0.5, 0.3333, 0.262], ["H", 0.6667, 0.6667, 0.262], ["H", 0.8333, 0.0, 0.262], ["H", 0.6667, 0.1667, 0.262], ["H", 0.8333, 0.5, 0.262], ["H", 0.0, 0.8333, 0.262], ["H", 0.0, 0.3333, 0.262], ["Al", 0.957, 0.8022, 0.7519], ["O", 0.827, 0.0703, 0.7483], ["Ga", 0.7789, 0.2935, 0.8843], ["O", 0.7529, 0.0407, 0.6881], ["Ga", 0.9041, 0.3788, 0.7095], ["O", 0.319, 0.331, 0.9228], ["O", 0.9459, 0.354, 0.8648], ["O", 0.6568, 0.5344, 0.9258], ["O", 0.8347, 0.3843, 0.9217], ["O", 0.7803, 0.8468, 0.9091], ["O", 0.9883, 0.1689, 0.9011], ["O", 0.9959, 0.007, 0.6464], ["Al", 0.2753, 0.7894, 0.833], ["O", 0.5427, 0.25, 0.9161], ["O", 0.7058, 0.4149, 0.7571], ["Al", 0.8369, 0.5552, 0.9363], ["Al", 0.4668, 0.4042, 0.726], ["Al", 0.4985, 0.3601, 0.9414], ["O", 0.0816, 0.1058, 0.6938], ["Al", 0.1907, 0.1488, 0.9372], ["O", 0.0979, 0.9783, 0.7536], ["O", 0.6349, 0.8229, 0.7398], ["O", 0.4546, 0.8583, 0.8527], ["O", 0.7887, 0.7612, 0.7713], ["O", 0.3229, 0.3663, 0.7009], ["Al", 0.9952, 0.3748, 0.9448], ["O", 0.8459, 0.1786, 0.6442], ["Al", 0.3088, 0.4906, 0.9379], ["O", 0.7543, 0.6263, 0.8697], ["O", 0.6472, 0.33, 0.9653], ["O", 0.2117, 0.8556, 0.862], ["O", 0.9906, 0.9104, 0.8623], ["Al", 0.6632, 0.1968, 0.9395], ["Al", 0.6578, 0.9833, 0.7225], ["O", 0.18, 0.8396, 0.9642], ["O", 0.4863, 0.888, 0.6991], ["Al", 0.5169, 0.0048, 0.787], ["O", 0.904, 0.5395, 0.6948], ["O", 0.8345, 0.2108, 0.9619], ["O", 0.9366, 0.3774, 0.7505], ["Al", 0.6901, 0.165, 0.666], ["O", 0.4857, 0.4832, 0.6464], ["O", 0.5136, 0.5347, 0.7555], ["O", 0.3067, 0.1692, 0.6486], ["Al", 0.2114, 0.7405, 0.7712], ["O", 0.5645, 0.1656, 0.8044], ["O", 0.5761, 0.0583, 0.7496], ["Al", 0.6767, 0.6839, 0.7355], ["O", 0.2923, 0.8884, 0.7451], ["O", 0.4698, 0.4896, 0.9654], ["O", 0.6504, 0.8245, 0.6463], ["Al", 0.8114, 0.023, 0.8954], ["O", 0.1513, 0.3569, 0.965], ["Al", 0.6715, 0.3361, 0.8173], ["O", 0.1749, 0.0174, 0.9096], ["O", 0.6967, 0.1066, 0.9049], ["Al", 0.6082, 0.8581, 0.835], ["O", 0.3497, 0.7028, 0.6465], ["Al", 0.1513, 0.0134, 0.669], ["Al", 0.1864, 0.0148, 0.8676], ["Al", 0.6115, 0.5543, 0.8476], ["O", 0.3479, 0.4271, 0.8037], ["O", 0.8558, 0.7483, 0.7174], ["O", 0.2527, 0.9834, 0.6976], ["O", 0.0138, 0.677, 0.7663], ["Al", 0.8784, 0.7748, 0.8878], ["O", 0.4652, 0.6604, 0.9203], ["Al", 0.9346, 0.1193, 0.6723], ["O", 0.8359, 0.6685, 0.9653], ["O", 0.2049, 0.423, 0.8571], ["O", 0.0149, 0.4991, 0.6447], ["O", 0.703, 0.2449, 0.7032], ["Al", 0.1394, 0.2703, 0.7131], ["O", 0.1905, 0.6768, 0.7003], ["Al", 0.086, 0.3457, 0.8858], ["Ga", 0.962, 0.0286, 0.8356], ["Ga", 0.1568, 0.8448, 0.9251], ["O", 0.3437, 0.1894, 0.9635], ["O", 0.3351, 0.8753, 0.7988], ["O", 0.8574, 0.4247, 0.8081], ["Ga", 0.9626, 0.22, 0.7691], ["O", 0.6206, 0.9198, 0.7982], ["O", 0.1709, 0.3277, 0.6458], ["Al", 0.7894, 0.6111, 0.6877], ["O", 0.5346, 0.0102, 0.6464], ["Al", 0.5331, 0.5476, 0.7939], ["O", 0.6636, 0.3202, 0.8585], ["O", 0.6189, 0.5357, 0.7062], ["Al", 0.311, 0.852, 0.7075], ["O", 0.9127, 0.0381, 0.7982], ["O", 0.6242, 0.4737, 0.8136], ["O", 0.4521, 0.3944, 0.8613], ["Al", 0.5114, 0.8419, 0.6626], ["O", 0.1422, 0.8384, 0.6488], ["O", 0.3866, 0.1017, 0.8695], ["Al", 0.6432, 0.6969, 0.932], ["O", 0.1544, 0.3007, 0.7514], ["O", 0.0048, 0.293, 0.6959], ["Al", 0.3909, 0.9417, 0.8786], ["Al", 0.5045, 0.2787, 0.8791], ["O", 0.3449, 0.8656, 0.9144], ["O", 0.8262, 0.6606, 0.6499], ["Al", 0.2593, 0.0356, 0.7358], ["Al", 0.3295, 0.3467, 0.6617], ["O", 0.2627, 0.6118, 0.7674], ["Ga", 0.0219, 0.4418, 0.8283], ["O", 0.1714, 0.1502, 0.8439], ["O", 0.042, 0.0412, 0.9617], ["O", 0.5313, 0.0119, 0.9612], ["Ga", 0.4494, 0.8129, 0.941], ["O", 0.1435, 0.6277, 0.8212], ["O", 0.6399, 0.8133, 0.962], ["O", 0.6684, 0.3021, 0.6469], ["O", 0.9688, 0.7093, 0.9128], ["O", 0.772, 0.9769, 0.856], ["Al", 0.8835, 0.4866, 0.7702], ["Al", 0.7599, 0.9181, 0.7732], ["Ga", 0.6095, 0.2393, 0.7391], ["O", 0.3222, 0.6552, 0.9648], ["O", 0.4212, 0.2216, 0.7367], ["O", 0.1391, 0.4568, 0.9178], ["O", 0.9861, 0.5138, 0.965], ["Al", 0.2251, 0.4447, 0.7785], ["Al", 0.2883, 0.3428, 0.8395], ["O", 0.5746, 0.6773, 0.8269], ["Ga", 0.0753, 0.6469, 0.6699], ["O", 0.0647, 0.3388, 0.8013]]}, "structure_after_r2scan": {"lattice_angstrom": [[9.228, 5.328, 0.0], [-9.228, 5.328, 0.0], [0.0, 0.0, 44.936]], "sites_fractional": [["Si", 0.0031, 0.4972, 0.6087], ["Si", 0.1624, 0.8301, 0.6109], ["Si", 0.9982, 0.9977, 0.6092], ["Si", 0.1681, 0.3324, 0.6095], ["Si", 0.3357, 0.6702, 0.6101], ["Si", 0.3312, 0.1642, 0.6102], ["Si", 0.5003, 0.4977, 0.6104], ["Si", 0.6663, 0.8282, 0.6097], ["Si", 0.5079, 0.0007, 0.6093], ["Si", 0.6691, 0.3266, 0.6117], ["Si", 0.8309, 0.66, 0.6133], ["Si", 0.8384, 0.1671, 0.6079], ["C", 0.1679, 0.6684, 0.596], ["C", 0.3345, 0.9977, 0.5983], ["C", 0.1665, 0.164, 0.5953], ["C", 0.3345, 0.5014, 0.5963], ["C", 0.5023, 0.8334, 0.595], ["C", 0.5009, 0.3293, 0.5971], ["C", 0.6682, 0.6627, 0.5968], ["C", 0.833, 0.997, 0.5957], ["C", 0.6701, 0.1652, 0.595], ["C", 0.8331, 0.4969, 0.5972], ["C", 0.9969, 0.8293, 0.597], ["C", 0.0032, 0.332, 0.5947], ["Si", 0.167, 0.6675, 0.554], ["Si", 0.3334, 0.9994, 0.5545], ["Si", 0.1667, 0.1663, 0.5537], ["Si", 0.3335, 0.5006, 0.5542], ["Si", 0.5005, 0.8334, 0.5536], ["Si", 0.5002, 0.3325, 0.5545], ["Si", 0.6672, 0.6656, 0.5545], ["Si", 0.833, 0.9992, 0.5537], ["Si", 0.6673, 0.1665, 0.5535], ["Si", 0.8326, 0.4995, 0.5547], ["Si", 0.9987, 0.8318, 0.5545], ["Si", 0.0008, 0.3332, 0.5533], ["C", 0.1667, 0.5, 0.5399], ["C", 0.3333, 0.8333, 0.5399], ["C", 0.1667, 1.0, 0.5399], ["C", 0.3333, 0.3333, 0.5399], ["C", 0.5, 0.6667, 0.5399], ["C", 0.5, 0.1667, 0.5399], ["C", 0.6667, 0.5, 0.5399], ["C", 0.8333, 0.8333, 0.5399], ["C", 0.6667, 1.0, 0.5399], ["C", 0.8333, 0.3333, 0.5399], ["C", 0.0, 0.6667, 0.5399], ["C", 0.0, 0.1667, 0.5399], ["Si", 0.1667, 0.5, 0.4978], ["Si", 0.3333, 0.8333, 0.4978], ["Si", 0.1667, 1.0, 0.4978], ["Si", 0.3333, 0.3333, 0.4978], ["Si", 0.5, 0.6667, 0.4978], ["Si", 0.5, 0.1667, 0.4978], ["Si", 0.6667, 0.5, 0.4978], ["Si", 0.8333, 0.8333, 0.4978], ["Si", 0.6667, 1.0, 0.4978], ["Si", 0.8333, 0.3333, 0.4978], ["Si", 0.0, 0.6667, 0.4978], ["Si", 0.0, 0.1667, 0.4978], ["C", 0.1667, 0.6667, 0.4837], ["C", 0.3333, 0.0, 0.4837], ["C", 0.1667, 0.1667, 0.4837], ["C", 0.3333, 0.5, 0.4837], ["C", 0.5, 0.8333, 0.4837], ["C", 0.5, 0.3333, 0.4837], ["C", 0.6667, 0.6667, 0.4837], ["C", 0.8333, 0.0, 0.4837], ["C", 0.6667, 0.1667, 0.4837], ["C", 0.8333, 0.5, 0.4837], ["C", 0.0, 0.8333, 0.4837], ["C", 0.0, 0.3333, 0.4837], ["Si", 0.1667, 0.6667, 0.4417], ["Si", 0.3333, 0.0, 0.4417], ["Si", 0.1667, 0.1667, 0.4417], ["Si", 0.3333, 0.5, 0.4417], ["Si", 0.5, 0.8333, 0.4417], ["Si", 0.5, 0.3333, 0.4417], ["Si", 0.6667, 0.6667, 0.4417], ["Si", 0.8333, 0.0, 0.4417], ["Si", 0.6667, 0.1667, 0.4417], ["Si", 0.8333, 0.5, 0.4417], ["Si", 0.0, 0.8333, 0.4417], ["Si", 0.0, 0.3333, 0.4417], ["C", 1.0, 0.5, 0.4279], ["C", 0.1667, 0.8333, 0.4279], ["C", 0.0, 0.0, 0.4279], ["C", 0.1667, 0.3333, 0.4279], ["C", 0.3333, 0.6667, 0.4279], ["C", 0.3333, 0.1667, 0.4279], ["C", 0.5, 0.5, 0.4279], ["C", 0.6667, 0.8333, 0.4279], ["C", 0.5, 1.0, 0.4279], ["C", 0.6667, 0.3333, 0.4279], ["C", 0.8333, 0.6667, 0.4279], ["C", 0.8333, 0.1667, 0.4279], ["Si", 1.0, 0.5, 0.3857], ["Si", 0.1667, 0.8333, 0.3857], ["Si", 0.0, 0.0, 0.3857], ["Si", 0.1667, 0.3333, 0.3857], ["Si", 0.3333, 0.6667, 0.3857], ["Si", 0.3333, 0.1667, 0.3857], ["Si", 0.5, 0.5, 0.3857], ["Si", 0.6667, 0.8333, 0.3857], ["Si", 0.5, 1.0, 0.3857], ["Si", 0.6667, 0.3333, 0.3857], ["Si", 0.8333, 0.6667, 0.3857], ["Si", 0.8333, 0.1667, 0.3857], ["C", 0.1667, 0.6667, 0.3717], ["C", 0.3333, 0.0, 0.3717], ["C", 0.1667, 0.1667, 0.3717], ["C", 0.3333, 0.5, 0.3717], ["C", 0.5, 0.8333, 0.3717], ["C", 0.5, 0.3333, 0.3717], ["C", 0.6667, 0.6667, 0.3717], ["C", 0.8333, 0.0, 0.3717], ["C", 0.6667, 0.1667, 0.3717], ["C", 0.8333, 0.5, 0.3717], ["C", 0.0, 0.8333, 0.3717], ["C", 0.0, 0.3333, 0.3717], ["H", 0.1667, 0.6667, 0.3479], ["H", 0.3333, 0.0, 0.3479], ["H", 0.1667, 0.1667, 0.3479], ["H", 0.3333, 0.5, 0.3479], ["H", 0.5, 0.8333, 0.3479], ["H", 0.5, 0.3333, 0.3479], ["H", 0.6667, 0.6667, 0.3479], ["H", 0.8333, 0.0, 0.3479], ["H", 0.6667, 0.1667, 0.3479], ["H", 0.8333, 0.5, 0.3479], ["H", 0.0, 0.8333, 0.3479], ["H", 0.0, 0.3333, 0.3479], ["Si", 0.9955, 0.5056, 0.0013], ["Si", 0.1675, 0.8347, 0.9996], ["Si", 0.0069, 0.007, 0.9968], ["Si", 0.1633, 0.337, 0.0015], ["Si", 0.3281, 0.6634, 0.001], ["Si", 0.3329, 0.1689, 0.9992], ["Si", 0.4945, 0.4983, 0.0012], ["Si", 0.6626, 0.8309, 0.9987], ["Si", 0.5034, 0.002, 0.9987], ["Si", 0.6637, 0.3339, 0.0016], ["Si", 0.8298, 0.6686, 0.0001], ["Si", 0.8335, 0.1724, 0.9993], ["C", 0.1647, 0.6677, 0.0144], ["C", 0.3357, 0.0026, 0.0127], ["C", 0.1673, 0.1705, 0.0137], ["C", 0.3309, 0.5004, 0.0152], ["C", 0.4977, 0.8335, 0.0131], ["C", 0.498, 0.3339, 0.0145], ["C", 0.6633, 0.6672, 0.0139], ["C", 0.8334, 0.0017, 0.0107], ["C", 0.6663, 0.1675, 0.014], ["C", 0.8295, 0.5022, 0.0147], ["C", 0.9997, 0.8366, 0.0126], ["C", 0.9969, 0.3366, 0.0145], ["Si", 0.1662, 0.6667, 0.0562], ["Si", 0.3341, 0.0007, 0.0554], ["Si", 0.1668, 0.167, 0.0557], ["Si", 0.3329, 0.4999, 0.0566], ["Si", 0.4995, 0.8335, 0.0557], ["Si", 0.4993, 0.3331, 0.0563], ["Si", 0.6661, 0.6669, 0.0559], ["Si", 0.8336, 0.0001, 0.0548], ["Si", 0.6664, 0.1664, 0.0561], ["Si", 0.8326, 0.5005, 0.0564], ["Si", 1.0, 0.8343, 0.0552], ["Si", 0.9991, 0.3337, 0.0563], ["C", 0.1667, 0.5, 0.0699], ["C", 0.3333, 0.8333, 0.0699], ["C", 0.1667, 1.0, 0.0699], ["C", 0.3333, 0.3333, 0.0699], ["C", 0.5, 0.6667, 0.0699], ["C", 0.5, 0.1667, 0.0699], ["C", 0.6667, 0.5, 0.0699], ["C", 0.8333, 0.8333, 0.0699], ["C", 0.6667, 1.0, 0.0699], ["C", 0.8333, 0.3333, 0.0699], ["C", 0.0, 0.6667, 0.0699], ["C", 0.0, 0.1667, 0.0699], ["Si", 0.1667, 0.5, 0.1121], ["Si", 0.3333, 0.8333, 0.1121], ["Si", 0.1667, 1.0, 0.1121], ["Si", 0.3333, 0.3333, 0.1121], ["Si", 0.5, 0.6667, 0.1121], ["Si", 0.5, 0.1667, 0.1121], ["Si", 0.6667, 0.5, 0.1121], ["Si", 0.8333, 0.8333, 0.1121], ["Si", 0.6667, 1.0, 0.1121], ["Si", 0.8333, 0.3333, 0.1121], ["Si", 0.0, 0.6667, 0.1121], ["Si", 0.0, 0.1667, 0.1121], ["C", 0.1667, 0.6667, 0.1261], ["C", 0.3333, 0.0, 0.1261], ["C", 0.1667, 0.1667, 0.1261], ["C", 0.3333, 0.5, 0.1261], ["C", 0.5, 0.8333, 0.1261], ["C", 0.5, 0.3333, 0.1261], ["C", 0.6667, 0.6667, 0.1261], ["C", 0.8333, 0.0, 0.1261], ["C", 0.6667, 0.1667, 0.1261], ["C", 0.8333, 0.5, 0.1261], ["C", 0.0, 0.8333, 0.1261], ["C", 0.0, 0.3333, 0.1261], ["Si", 0.1667, 0.6667, 0.1681], ["Si", 0.3333, 0.0, 0.1681], ["Si", 0.1667, 0.1667, 0.1681], ["Si", 0.3333, 0.5, 0.1681], ["Si", 0.5, 0.8333, 0.1681], ["Si", 0.5, 0.3333, 0.1681], ["Si", 0.6667, 0.6667, 0.1681], ["Si", 0.8333, 0.0, 0.1681], ["Si", 0.6667, 0.1667, 0.1681], ["Si", 0.8333, 0.5, 0.1681], ["Si", 0.0, 0.8333, 0.1681], ["Si", 0.0, 0.3333, 0.1681], ["C", 1.0, 0.5, 0.182], ["C", 0.1667, 0.8333, 0.182], ["C", 0.0, 0.0, 0.182], ["C", 0.1667, 0.3333, 0.182], ["C", 0.3333, 0.6667, 0.182], ["C", 0.3333, 0.1667, 0.182], ["C", 0.5, 0.5, 0.182], ["C", 0.6667, 0.8333, 0.182], ["C", 0.5, 1.0, 0.182], ["C", 0.6667, 0.3333, 0.182], ["C", 0.8333, 0.6667, 0.182], ["C", 0.8333, 0.1667, 0.182], ["Si", 1.0, 0.5, 0.2241], ["Si", 0.1667, 0.8333, 0.2241], ["Si", 0.0, 0.0, 0.2241], ["Si", 0.1667, 0.3333, 0.2241], ["Si", 0.3333, 0.6667, 0.2241], ["Si", 0.3333, 0.1667, 0.2241], ["Si", 0.5, 0.5, 0.2241], ["Si", 0.6667, 0.8333, 0.2241], ["Si", 0.5, 1.0, 0.2241], ["Si", 0.6667, 0.3333, 0.2241], ["Si", 0.8333, 0.6667, 0.2241], ["Si", 0.8333, 0.1667, 0.2241], ["C", 0.1667, 0.6667, 0.2382], ["C", 0.3333, 0.0, 0.2382], ["C", 0.1667, 0.1667, 0.2382], ["C", 0.3333, 0.5, 0.2382], ["C", 0.5, 0.8333, 0.2382], ["C", 0.5, 0.3333, 0.2382], ["C", 0.6667, 0.6667, 0.2382], ["C", 0.8333, 0.0, 0.2382], ["C", 0.6667, 0.1667, 0.2382], ["C", 0.8333, 0.5, 0.2382], ["C", 0.0, 0.8333, 0.2382], ["C", 0.0, 0.3333, 0.2382], ["H", 0.1667, 0.6667, 0.262], ["H", 0.3333, 0.0, 0.262], ["H", 0.1667, 0.1667, 0.262], ["H", 0.3333, 0.5, 0.262], ["H", 0.5, 0.8333, 0.262], ["H", 0.5, 0.3333, 0.262], ["H", 0.6667, 0.6667, 0.262], ["H", 0.8333, 0.0, 0.262], ["H", 0.6667, 0.1667, 0.262], ["H", 0.8333, 0.5, 0.262], ["H", 0.0, 0.8333, 0.262], ["H", 0.0, 0.3333, 0.262], ["Al", 0.9638, 0.7766, 0.7524], ["O", 0.8365, 0.045, 0.7487], ["Ga", 0.7894, 0.2659, 0.8849], ["O", 0.7607, 0.0301, 0.6887], ["Ga", 0.9115, 0.3639, 0.7102], ["O", 0.3131, 0.3168, 0.9218], ["O", 0.951, 0.3011, 0.8657], ["O", 0.6541, 0.507, 0.9242], ["O", 0.8375, 0.3647, 0.9213], ["O", 0.7867, 0.8187, 0.9103], ["O", 0.0148, 0.1371, 0.9046], ["O", 0.9997, 0.0029, 0.6462], ["Al", 0.2825, 0.7574, 0.8331], ["O", 0.5429, 0.2241, 0.9166], ["O", 0.7188, 0.3923, 0.7591], ["Al", 0.8335, 0.5326, 0.9376], ["Al", 0.4726, 0.3828, 0.7258], ["Al", 0.4933, 0.3383, 0.9406], ["O", 0.0857, 0.09, 0.6942], ["Al", 0.1707, 0.1298, 0.9332], ["O", 0.1027, 0.9533, 0.7541], ["O", 0.6427, 0.7998, 0.7396], ["O", 0.4631, 0.8316, 0.8528], ["O", 0.795, 0.7351, 0.7716], ["O", 0.3298, 0.3494, 0.7009], ["Al", 0.9975, 0.3691, 0.945], ["O", 0.8482, 0.1726, 0.6446], ["Al", 0.3125, 0.4799, 0.9381], ["O", 0.7696, 0.5988, 0.869], ["O", 0.6529, 0.3243, 0.9647], ["O", 0.218, 0.8269, 0.8614], ["O", 0.9968, 0.8813, 0.8629], ["Al", 0.6675, 0.182, 0.9403], ["Al", 0.6664, 0.9613, 0.7226], ["O", 0.1807, 0.832, 0.9644], ["O", 0.4938, 0.8734, 0.6991], ["Al", 0.524, 0.9775, 0.7873], ["O", 0.9116, 0.5223, 0.6941], ["O", 0.8387, 0.2043, 0.9624], ["O", 0.9461, 0.3534, 0.7509], ["Al", 0.6937, 0.1599, 0.6661], ["O", 0.4869, 0.4795, 0.6463], ["O", 0.5223, 0.5108, 0.7559], ["O", 0.3088, 0.1618, 0.6483], ["Al", 0.2224, 0.7188, 0.7694], ["O", 0.5707, 0.1395, 0.804], ["O", 0.5873, 0.0361, 0.75], ["Al", 0.6843, 0.6603, 0.7359], ["O", 0.3022, 0.8728, 0.745], ["O", 0.4757, 0.4831, 0.9644], ["O", 0.6533, 0.8199, 0.6456], ["Al", 0.8253, 0.9967, 0.8975], ["O", 0.1526, 0.3559, 0.9652], ["Al", 0.6815, 0.3084, 0.8176], ["O", 0.1812, 0.9965, 0.909], ["O", 0.7144, 0.0848, 0.9066], ["Al", 0.6189, 0.8328, 0.8359], ["O", 0.3497, 0.7003, 0.646], ["Al", 0.1572, 0.0028, 0.6689], ["Al", 0.193, 0.9861, 0.8675], ["Al", 0.622, 0.5275, 0.8483], ["O", 0.3582, 0.4025, 0.8041], ["O", 0.8634, 0.7252, 0.7179], ["O", 0.26, 0.9716, 0.6978], ["O", 0.0241, 0.6528, 0.7669], ["Al", 0.8832, 0.7464, 0.8887], ["O", 0.4738, 0.6445, 0.921], ["Al", 0.9387, 0.1081, 0.6723], ["O", 0.8121, 0.6554, 0.9639], ["O", 0.2128, 0.3895, 0.8578], ["O", 0.0224, 0.4937, 0.6439], ["O", 0.7087, 0.2344, 0.7037], ["Al", 0.1463, 0.2545, 0.7131], ["O", 0.1968, 0.6666, 0.7006], ["Al", 0.1019, 0.3164, 0.8878], ["Ga", 0.969, 0.9984, 0.8361], ["Ga", 0.1642, 0.8265, 0.9254], ["O", 0.3406, 0.181, 0.9625], ["O", 0.3411, 0.8431, 0.7986], ["O", 0.8687, 0.3932, 0.8095], ["Ga", 0.9726, 0.1943, 0.7692], ["O", 0.6285, 0.894, 0.7989], ["O", 0.1762, 0.3229, 0.6457], ["Al", 0.7956, 0.5923, 0.6873], ["O", 0.5377, 0.0048, 0.6466], ["Al", 0.5447, 0.5212, 0.7945], ["O", 0.6725, 0.2878, 0.8588], ["O", 0.6256, 0.514, 0.7063], ["Al", 0.32, 0.8415, 0.7071], ["O", 0.9183, 0.0084, 0.799], ["O", 0.6338, 0.4459, 0.8143], ["O", 0.4619, 0.3652, 0.8612], ["Al", 0.5143, 0.8344, 0.6619], ["O", 0.1448, 0.8319, 0.6487], ["O", 0.3938, 0.0731, 0.8691], ["Al", 0.65, 0.6711, 0.9356], ["O", 0.1644, 0.2781, 0.7515], ["O", 0.0145, 0.2815, 0.6959], ["Al", 0.3951, 0.9122, 0.8784], ["Al", 0.5133, 0.249, 0.879], ["O", 0.3514, 0.8438, 0.9147], ["O", 0.8284, 0.6508, 0.6499], ["Al", 0.2653, 0.0185, 0.7364], ["Al", 0.3336, 0.3391, 0.6614], ["O", 0.2664, 0.5847, 0.7668], ["Ga", 0.0321, 0.4048, 0.8304], ["O", 0.1794, 0.1202, 0.8435], ["O", 0.0371, 0.0311, 0.9612], ["O", 0.5365, 0.0064, 0.9615], ["Ga", 0.4642, 0.8003, 0.9412], ["O", 0.1556, 0.5897, 0.8241], ["O", 0.6405, 0.8064, 0.9619], ["O", 0.6708, 0.2974, 0.6472], ["O", 0.9737, 0.6866, 0.9145], ["O", 0.7829, 0.9518, 0.8576], ["Al", 0.8963, 0.461, 0.772], ["Al", 0.7672, 0.8927, 0.7736], ["Ga", 0.6183, 0.2179, 0.7408], ["O", 0.3245, 0.648, 0.9643], ["O", 0.4298, 0.2023, 0.7371], ["O", 0.1382, 0.4398, 0.9171], ["O", 0.9792, 0.5068, 0.9644], ["Al", 0.2348, 0.4209, 0.7791], ["Al", 0.2977, 0.3129, 0.8395], ["O", 0.5872, 0.6522, 0.8274], ["Ga", 0.0853, 0.6378, 0.6696], ["O", 0.0751, 0.3097, 0.8014]]}, "definitions": "The barrier for holes is the channel's valence edge less the insulator's, and that for electrons is the insulator's conduction edge less the channel's. By our own rule, the glass's valence edge passes over one filled level for every 20 anions, which in oxides usually puts it 0.2 to 0.7 eV under the highest, and with nitrogen can put it further. Its conduction edge passes over up to as many empty levels that are spread over fewer than ten atoms.", "run_times": ["r²SCAN and HSE06 on the channel's crystal (8 atoms): 8 s on 16 vCPUs (Intel Xeon).", "melt, quench and vibrations of the glass with PET-MAD, 6 runs (125 atoms): 2,874 to 4,564 s each on 4 vCPUs (AMD EPYC).", "r²SCAN relaxation of the glass in the DFT code, 6 runs (125 atoms): 117 to 201 s each on 16 vCPUs (AMD EPYC).", "levels of the glass in the DFT code, once with HSE06 and twice with dielectric-dependent PBE0, 6 runs (125 atoms): 174 to 413 s each on 16 vCPUs (AMD EPYC, Intel Xeon).", "melt and quench of the insulator on the channel with PET-MAD, 10 runs (295 atoms): 849 to 2,560 s each on 16 vCPUs (AMD EPYC, Intel Xeon).", "r²SCAN relaxation of the stack in the DFT code, 10 runs (391 atoms): 155 to 551 s each on 16 vCPUs (AMD EPYC, Intel Xeon)."]}